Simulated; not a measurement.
{"formula": "Ce2Pt2Pb", "space_group": "P4/mbm", "property": "electric field gradients and quadrupole couplings", "method": {"name": "r²SCAN", "program": "dft", "known_error": "These runs use the DFT code's usual PAW data, as the ground state did."}, "notes": ["The gradients are for atoms at rest. Vzz is the tensor's principal value of largest size.", "Spin–orbit coupling is left out, which can move the gradients at and beside Ce, Pt and Pb. In our tests it moved some heavy elements' by next to nothing, and Bi's in Bi₂Se₃ by over half.", "We haven't compared a gradient at Pt and Pb with measurement, so the known error doesn't cover it.", "The gradients are those of the magnetic state, whose order, uneven filling of the orbitals or slight distortion can give a site a gradient or an asymmetry that the structure's symmetry forbids. Where it makes a site's atoms differ, the largest is given.", "The remaining notes are on the crystal's structure and ground state.", "r²SCAN leaves the 4f electron of trivalent Ce at the Fermi level, which can make an insulator a metal. A partly filled 4f shell has several states in r²SCAN, and a calculation can end in one that is up to 0.1 eV per atom above the lowest.", "r²SCAN can give a metal moments that are too large, or that the real one lacks, and can choose the wrong order."], "caution": "Some of these results are doubtful; see the notes after them.", "structure": {"cell": {"a": 7.98, "c": 3.783}, "sites": [["Ce", "4g", 0.1752, 0.6752, 0], ["Pt", "4h", 0.3741, 0.8741, 0.5], ["Pb", "2b", 0, 0, 0.5]], "relaxed_in": "r²SCAN", "starting_structure": "a calculated one from the Alexandria database"}, "values": {"sites": {"Ce": {"Vzz_1e21_V_per_m2": null}, "Pt": {"Vzz_1e21_V_per_m2": 29.6, "asymmetry": 0.03, "Vzz_axis": "along c"}, "Pb": {"Vzz_1e21_V_per_m2": 7.64, "asymmetry": 0.14}}}, "ground_state": {"method": "r²SCAN", "program": "dft", "energy_above_hull_meV_per_atom": 0, "magnetic_order": "antiferromagnetic", "kind_of_order_is_decided_in_this_method": false}, "notes_on_the_results": {"notes": ["In 10²¹ V/m², Vzz comes out as +3.38 (asymmetry 0.79) at Ce. That isn't given as a value, since the f shell may be partly filled, and this calculation can't be relied on for which of its orbitals are filled.", "By Löwdin's projections in the DFT code, Pt's d orbitals hold 8.99 electrons, and dxy + dx²−y² − (dxz + dyz)/2 − dz² is +0.01, with z along the axis of Vzz. These counts move charge from anions to cations, so they compare only between sites with like neighbours, and to about 0.03 electron. A positive imbalance makes Vzz more positive, but uneven p orbitals, which aren't counted, often outweigh it.", "The gradient at Pt is what is left of large parts that cancel.", "At Pb, a coarser mesh of k-points may change the gradient by up to a quarter, or by 0.04 × 10²¹ V/m² where it is small.", "The remaining notes are on the crystal's structure and ground state.", "The magnetic order is undecided, since the lowest states are too close to rank with confidence.", "In its magnetic order, a distortion shifts atoms by up to 0.01 Å, which is averaged out in the structure that is given."]}, "run_times": {"this_property": ["r²SCAN single point with electric field gradients (10 atoms, 1,664 k-points, spin-polarised): 4.4 min on 16 vCPUs (Intel Xeon).", "r²SCAN single point with electric field gradients on a coarser k-mesh as a check (10 atoms, 780 k-points, spin-polarised): 2.5 min on 16 vCPUs (Intel Xeon).", "r²SCAN single point (10 atoms, 400 k-points, spin-polarised): 31 min on 16 vCPUs (Intel Xeon).", "Together these used 10 vCPU-hours."]}}